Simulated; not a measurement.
{"formula": "CsO3", "space_group": "P2_1/c", "property": "infrared spectrum", "method": {"name": "r²SCAN, from the harmonic vibrations at Γ and the Born charges, with those charges from Berry phases, and with the electronic permittivity in HSE06", "program": "dft", "known_error": "In our tests of r²SCAN on 200 measured infrared and Raman lines of 41 crystals, half of the frequencies were within 1.6% and nine in ten within 7%, soft ones worst, but no intensity was compared with a measurement; none of those tests was on a magnet."}, "notes": ["In our tests HSE06's electronic permittivity was 5% below the measured one in MnO, and 7 to 25% below PBEsol+U's in four oxides.", "By symmetry, the optical modes are 12Ag + 12Bg, seen in Raman spectra alone; and 11Au + 10Bu, seen in infrared spectra alone.", "Only a few kinds of bond are examined in naming a mode's motion, so it may also stretch others.", "The lines are at their harmonic, transverse frequencies. Stability away from Γ wasn't calculated. Intensities are areas, averaged over directions and for a mole of the formula as it's written. A relative one has the largest as 100, and is null where symmetry forbids the line. Brackets give the direction of the field that is absorbed. Only the main shares of the kinetic energy are given.", "The remaining notes are on the crystal's structure and ground state.", "r²SCAN can choose the wrong magnetic order, or give one to a crystal that really has none."], "caution": "The crystal's structure or ground state is in some doubt; see the notes after the results.", "structure": {"cell": {"a": 6.687, "b": 6.301, "c": 9.037, "beta": 120.76}, "sites": [["Cs", "4e", 0.2394, 0.2422, 0.087], ["O", "4e", 0.0884, 0.5711, 0.7892], ["O", "4e", 0.258, 0.7158, 0.8713], ["O", "4e", 0.3198, 0.7458, 0.0372]], "relaxed_in": "r²SCAN", "starting_structure": "a calculated one from the Materials Project"}, "values": {"infrared_active_lines": 21, "strongest_line_cm-1": 868, "its_intensity_km_per_mol": 455, "total_intensity_km_per_mol": 764, "highest_polar_longitudinal_frequency_cm-1": 1081, "lines": [{"frequency_cm-1": 32, "symmetry": "Ag", "relative_intensity": null, "raman_active": true, "kinetic_energy": "Cs 67%, O 33%"}, {"frequency_cm-1": 32, "symmetry": "Bg", "relative_intensity": null, "raman_active": true, "kinetic_energy": "Cs 67%, O 33%"}, {"frequency_cm-1": 42, "symmetry": "Bu (⊥ b)", "relative_intensity": 0, "raman_active": false, "kinetic_energy": "Cs 86%"}, {"frequency_cm-1": 45, "symmetry": "Au (∥ b)", "relative_intensity": 0, "raman_active": false, "kinetic_energy": "Cs 66%, O 34%"}, {"frequency_cm-1": 53, "symmetry": "Ag", "relative_intensity": null, "raman_active": true, "kinetic_energy": "Cs 79%, O 21%"}, {"frequency_cm-1": 53, "symmetry": "Bg", "relative_intensity": null, "raman_active": true, "kinetic_energy": "Cs 91%"}, {"frequency_cm-1": 54, "symmetry": "Ag", "relative_intensity": null, "raman_active": true, "kinetic_energy": "Cs 84%, O 16%"}, {"frequency_cm-1": 58, "symmetry": "Au (∥ b)", "relative_intensity": 0, "raman_active": false, "kinetic_energy": "Cs 51%, O 49%"}, {"frequency_cm-1": 63, "symmetry": "Bg", "relative_intensity": null, "raman_active": true, "kinetic_energy": "Cs 78%, O 22%"}, {"frequency_cm-1": 68, "symmetry": "Bu (⊥ b)", "relative_intensity": 4, "raman_active": false, "kinetic_energy": "O 81%, Cs 19%"}, {"frequency_cm-1": 68, "symmetry": "Ag", "relative_intensity": null, "raman_active": true, "kinetic_energy": "O 75%, Cs 25%", "motion": "shifts O₃ groups"}, {"frequency_cm-1": 72, "symmetry": "Ag", "relative_intensity": null, "raman_active": true, "kinetic_energy": "O 79%, Cs 21%"}, {"frequency_cm-1": 73, "symmetry": "Au (∥ b)", "relative_intensity": 2, "raman_active": false, "kinetic_energy": "O 61%, Cs 39%"}, {"frequency_cm-1": 74, "symmetry": "Au (∥ b)", "relative_intensity": 0, "raman_active": false, "kinetic_energy": "Cs 57%, O 43%"}, {"frequency_cm-1": 78, "symmetry": "Bg", "relative_intensity": null, "raman_active": true, "kinetic_energy": "O 73%, Cs 27%"}, {"frequency_cm-1": 90, "symmetry": "Bu (⊥ b)", "relative_intensity": 3, "raman_active": false, "kinetic_energy": "O 92%", "motion": "shifts O₃ groups"}, {"frequency_cm-1": 93, "symmetry": "Bg", "relative_intensity": null, "raman_active": true, "kinetic_energy": "O 97%", "motion": "shifts O₃ groups"}, {"frequency_cm-1": 98, "symmetry": "Bg", "relative_intensity": null, "raman_active": true, "kinetic_energy": "O 86%"}, {"frequency_cm-1": 102, "symmetry": "Bu (⊥ b)", "relative_intensity": 6, "raman_active": false, "kinetic_energy": "O 81%, Cs 19%", "motion": "shifts O₃ groups"}, {"frequency_cm-1": 109, "symmetry": "Au (∥ b)", "relative_intensity": 0, "raman_active": false, "kinetic_energy": "O 95%", "motion": "shifts O₃ groups"}, {"frequency_cm-1": 109, "symmetry": "Ag", "relative_intensity": null, "raman_active": true, "kinetic_energy": "O 85%", "motion": "shifts O₃ groups"}, {"frequency_cm-1": 121, "symmetry": "Bg", "relative_intensity": null, "raman_active": true, "kinetic_energy": "O 92%", "motion": "turns O₃ groups"}, {"frequency_cm-1": 122, "symmetry": "Bu (⊥ b)", "relative_intensity": 0, "raman_active": false, "kinetic_energy": "O 93%", "motion": "turns O₃ groups"}, {"frequency_cm-1": 123, "symmetry": "Ag", "relative_intensity": null, "raman_active": true, "kinetic_energy": "O 93%", "motion": "turns O₃ groups"}, {"frequency_cm-1": 129, "symmetry": "Au (∥ b)", "relative_intensity": 1, "raman_active": false, "kinetic_energy": "O 99%", "motion": "turns O₃ groups"}, {"frequency_cm-1": 136, "symmetry": "Ag", "relative_intensity": null, "raman_active": true, "kinetic_energy": "O 98%", "motion": "turns O₃ groups"}, {"frequency_cm-1": 137, "symmetry": "Au (∥ b)", "relative_intensity": 2, "raman_active": false, "kinetic_energy": "O 97%"}, {"frequency_cm-1": 139, "symmetry": "Bu (⊥ b)", "relative_intensity": 8, "raman_active": false, "kinetic_energy": "O 88%"}, {"frequency_cm-1": 146, "symmetry": "Bg", "relative_intensity": null, "raman_active": true, "kinetic_energy": "O 95%"}, {"frequency_cm-1": 154, "symmetry": "Bg", "relative_intensity": null, "raman_active": true, "kinetic_energy": "O 93%", "motion": "turns O₃ groups"}, {"frequency_cm-1": 155, "symmetry": "Ag", "relative_intensity": null, "raman_active": true, "kinetic_energy": "O 99%", "motion": "turns O₃ groups"}, {"frequency_cm-1": 156, "symmetry": "Au (∥ b)", "relative_intensity": 7, "raman_active": false, "kinetic_energy": "O 95%", "motion": "turns O₃ groups"}, {"frequency_cm-1": 175, "symmetry": "Bu (⊥ b)", "relative_intensity": 3, "raman_active": false, "kinetic_energy": "O 98%", "motion": "turns O₃ groups"}, {"frequency_cm-1": 627, "symmetry": "Bu (⊥ b)", "relative_intensity": 2, "raman_active": false, "kinetic_energy": "O 100%", "motion": "bends O₃ groups"}, {"frequency_cm-1": 627, "symmetry": "Au (∥ b)", "relative_intensity": 1, "raman_active": false, "kinetic_energy": "O 100%", "motion": "bends O₃ groups"}, {"frequency_cm-1": 628, "symmetry": "Ag", "relative_intensity": null, "raman_active": true, "kinetic_energy": "O 100%", "motion": "bends O₃ groups"}, {"frequency_cm-1": 628, "symmetry": "Bg", "relative_intensity": null, "raman_active": true, "kinetic_energy": "O 100%", "motion": "bends O₃ groups"}, {"frequency_cm-1": 867, "symmetry": "Ag", "relative_intensity": null, "raman_active": true, "kinetic_energy": "O 100%", "motion": "stretches O–O antisymmetrically"}, {"frequency_cm-1": 868, "symmetry": "Bu (⊥ b)", "relative_intensity": 100, "raman_active": false, "kinetic_energy": "O 100%", "motion": "stretches O–O antisymmetrically"}, {"frequency_cm-1": 880, "symmetry": "Bg", "relative_intensity": null, "raman_active": true, "kinetic_energy": "O 100%", "motion": "stretches O–O antisymmetrically"}, {"frequency_cm-1": 889, "symmetry": "Au (∥ b)", "relative_intensity": 26, "raman_active": false, "kinetic_energy": "O 100%", "motion": "stretches O–O antisymmetrically"}, {"frequency_cm-1": 1080, "symmetry": "Bg", "relative_intensity": null, "raman_active": true, "kinetic_energy": "O 100%", "motion": "stretches O–O symmetrically"}, {"frequency_cm-1": 1081, "symmetry": "Bu (⊥ b)", "relative_intensity": 0, "raman_active": false, "kinetic_energy": "O 100%", "motion": "stretches O–O symmetrically"}, {"frequency_cm-1": 1081, "symmetry": "Au (∥ b)", "relative_intensity": 0, "raman_active": false, "kinetic_energy": "O 100%", "motion": "stretches O–O symmetrically"}, {"frequency_cm-1": 1083, "symmetry": "Ag", "relative_intensity": null, "raman_active": true, "kinetic_energy": "O 100%", "motion": "stretches O–O symmetrically"}]}, "ground_state": {"method": "r²SCAN", "program": "dft", "energy_above_hull_meV_per_atom": 52, "magnetic_order": "antiferromagnetic", "kind_of_order_is_decided_in_this_method": false}, "notes_on_the_results": {"notes": ["The Born charges, as means over directions and each element's atoms, are 1.32 for Cs and −0.44 for O. A line's dipole needn't follow from the mean Born charges, since their principal values run from −1.72 to 2.01 for O.", "The remaining notes are on the crystal's structure and ground state.", "The magnetic order is undecided, since the lowest states are too close to rank with confidence.", "The gap depends on the order: in r²SCAN and on the same k-points, another state, with a net moment of 0.5 μB per formula unit, has a gap that is 0.08 eV narrower.", "Where a spin is spread over several atoms, as here, the gap in r²SCAN was typically about half of HSE06's in our tests."]}, "run_times": {"this_property": ["r²SCAN finite-difference Γ-point phonons with their ground state (16 atoms, 48 k-points, spin-polarised): 5.1 min on 16 vCPUs (AMD EPYC).", "r²SCAN single point with Berry-phase polarisation, 25 runs (16 atoms, 100 k-points, spin-polarised): 10 to 28 s each on 16 vCPUs (AMD EPYC), summing to 7.5 min.", "HSE06 single point (16 atoms, 18 k-points, spin-polarised): 25 s on 16 vCPUs (AMD EPYC).", "HSE06 DFPT permittivity and Born charges with their ground state (16 atoms, 18 k-points, further k-points of its own for the field's response, spin-polarised): 3.2 min on 32 vCPUs (AMD EPYC).", "Together these used 5.2 vCPU-hours."]}}